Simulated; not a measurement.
{"material": "amorphous B₁O₁.₀₉N₀.₂₇ on GaN", "family": "amorphous insulators on GaN and silicon carbide", "design": {"channel": "GaN", "host": "B", "guest": null, "share": 0.2, "nitrogen": 0.2}, "what": "one periodic stack of amorphous B₁O₁.₀₉N₀.₂₇ and GaN(0001), with two interfaces", "formula": "Ga120B60H18N138O72", "method": "Quenched from the melt with the learned potential PET-MAD, and partly relaxed in r²SCAN with the channel's inner planes held. The barriers use this stack's line-up, HSE06 edges for the channel, and dielectric-dependent PBE0 edges for the vibrating glass. The channel is two mirrored halves, whose backs are capped with hydrogen and face each other across a gap.", "check_against_measurements": {"summary": "Barriers for holes were compared with 18 photoemission values from three groups, mostly of simple oxides on GaN. A change of insulator within one group's values was 0.63 eV off, against 1.03 eV for predicting no change, but among the metal oxides alone it was hardly better than predicting no change. Barriers for electrons failed the same check (1.6 eV off, no better than no change), and oxynitrides, the interface's own dipole and the other properties are unchecked.", "properties": {"barrier for holes": {"bar": "missed, with an error in a change of 0.63 eV, where 0.5 was allowed and predicting no change gives 1.03", "least_change_taken_as_resolved": "0.65 eV"}}, "failed": {"barrier for electrons": "an error in a change of 1.63 eV, against a bar of 0.50 and 1.60 for predicting no change"}}, "known_limit": "Against 12 measured cases on GaN and SiC, ten of this method's conduction edges were within about 0.8 eV, as often high as low. MgO's was about 3 eV too low, and that of an oxide of Al and Ti 1.5 eV too high. So a change in the barrier for electrons between insulators was no better than predicting none.", "caveats": ["By our own rule, a cell is partly crystallised if its cations' strongest Bragg peak is over half a perfect crystal's. Glassy ones have 0.15 to 0.4 of it, and some lie between.", "The hybrid's gaps of these glasses can miss those of real films by about 2 eV either way. Silica's is 9.9 eV against a measured 8.9 (Afanas'ev and Stesmans, 2000), and MgO's barriers on GaN are 2.3 eV for holes and 0.1 for electrons, against a measured 1.2 and 2.8 (Supardan and colleagues, 2019)."], "quench_ps": 13.8, "partly_crystallised": false, "strongest_bragg_peak_of_the_cations": 0.128, "barriers_ev": {"electrons": 5.242, "holes": -0.032}, "r2scan_gap_at_one_k_point_ev": 0.036, "largest_force_left_ev_angstrom": 0.132, "structure_from_learned_potential": {"lattice_angstrom": [[9.567, 5.524, 0.0], [-9.567, 5.524, 0.0], [0.0, 0.0, 48.833]], "sites_fractional": [["Ga", 0.989, 0.4967, 0.5751], ["Ga", 0.1626, 0.8438, 0.5746], ["Ga", 0.9972, 0.0108, 0.5747], ["Ga", 0.1683, 0.342, 0.574], ["Ga", 0.3317, 0.6687, 0.5706], ["Ga", 0.3362, 0.1798, 0.5711], ["Ga", 0.4954, 0.496, 0.5733], ["Ga", 0.6643, 0.8311, 0.5748], ["Ga", 0.5038, 0.0072, 0.5747], ["Ga", 0.6677, 0.338, 0.5719], ["Ga", 0.8376, 0.6727, 0.5732], ["Ga", 0.8328, 0.166, 0.5753], ["N", 0.1616, 0.6705, 0.5654], ["N", 0.3322, 0.0054, 0.5631], ["N", 0.1642, 0.1738, 0.5606], ["N", 0.3355, 0.5051, 0.5598], ["N", 0.498, 0.8361, 0.562], ["N", 0.5061, 0.3396, 0.5583], ["N", 0.6653, 0.6642, 0.5623], ["N", 0.826, 0.9973, 0.5611], ["N", 0.6697, 0.1704, 0.5613], ["N", 0.8356, 0.5064, 0.5601], ["N", 0.0018, 0.8452, 0.5613], ["N", 0.9994, 0.3378, 0.562], ["Ga", 0.1646, 0.6665, 0.5212], ["Ga", 0.3336, 0.0008, 0.5214], ["Ga", 0.1653, 0.1672, 0.5209], ["Ga", 0.3337, 0.4992, 0.5201], ["Ga", 0.5014, 0.8347, 0.5211], ["Ga", 0.5014, 0.3347, 0.5195], ["Ga", 0.6664, 0.6661, 0.5215], ["Ga", 0.8326, 0.9998, 0.5214], ["Ga", 0.668, 0.1673, 0.5213], ["Ga", 0.8336, 0.5007, 0.5206], ["Ga", 0.0, 0.8355, 0.5211], ["Ga", 0.9996, 0.3333, 0.5216], ["N", 0.0, 0.5, 0.5083], ["N", 0.1667, 0.8333, 0.5083], ["N", 0.0, 0.0, 0.5083], ["N", 0.1667, 0.3333, 0.5083], ["N", 0.3333, 0.6667, 0.5083], ["N", 0.3333, 0.1667, 0.5083], ["N", 0.5, 0.5, 0.5083], ["N", 0.6667, 0.8333, 0.5083], ["N", 0.5, 0.0, 0.5083], ["N", 0.6667, 0.3333, 0.5083], ["N", 0.8333, 0.6667, 0.5083], ["N", 0.8333, 0.1667, 0.5083], ["Ga", 0.0, 0.5, 0.4682], ["Ga", 0.1667, 0.8333, 0.4682], ["Ga", 0.0, 0.0, 0.4682], ["Ga", 0.1667, 0.3333, 0.4682], ["Ga", 0.3333, 0.6667, 0.4682], ["Ga", 0.3333, 0.1667, 0.4682], ["Ga", 0.5, 0.5, 0.4682], ["Ga", 0.6667, 0.8333, 0.4682], ["Ga", 0.5, 0.0, 0.4682], ["Ga", 0.6667, 0.3333, 0.4682], ["Ga", 0.8333, 0.6667, 0.4682], ["Ga", 0.8333, 0.1667, 0.4682], ["N", 0.1667, 0.6667, 0.4551], ["N", 0.3333, 1.0, 0.4551], ["N", 0.1667, 0.1667, 0.4551], ["N", 0.3333, 0.5, 0.4551], ["N", 0.5, 0.8333, 0.4551], ["N", 0.5, 0.3333, 0.4551], ["N", 0.6667, 0.6667, 0.4551], ["N", 0.8333, 1.0, 0.4551], ["N", 0.6667, 0.1667, 0.4551], ["N", 0.8333, 0.5, 0.4551], ["N", 0.0, 0.8333, 0.4551], ["N", 1.0, 0.3333, 0.4551], ["Ga", 0.1667, 0.6667, 0.415], ["Ga", 0.3333, 1.0, 0.415], ["Ga", 0.1667, 0.1667, 0.415], ["Ga", 0.3333, 0.5, 0.415], ["Ga", 0.5, 0.8333, 0.415], ["Ga", 0.5, 0.3333, 0.415], ["Ga", 0.6667, 0.6667, 0.415], ["Ga", 0.8333, 1.0, 0.415], ["Ga", 0.6667, 0.1667, 0.415], ["Ga", 0.8333, 0.5, 0.415], ["Ga", 0.0, 0.8333, 0.415], ["Ga", 1.0, 0.3333, 0.415], ["N", 0.0, 0.5, 0.4019], ["N", 0.1667, 0.8333, 0.4019], ["N", 0.0, 0.0, 0.4019], ["N", 0.1667, 0.3333, 0.4019], ["N", 0.3333, 0.6667, 0.4019], ["N", 0.3333, 0.1667, 0.4019], ["N", 0.5, 0.5, 0.4019], ["N", 0.6667, 0.8333, 0.4019], ["N", 0.5, 0.0, 0.4019], ["N", 0.6667, 0.3333, 0.4019], ["N", 0.8333, 0.6667, 0.4019], ["N", 0.8333, 0.1667, 0.4019], ["Ga", 0.0, 0.5, 0.3618], ["Ga", 0.1667, 0.8333, 0.3618], ["Ga", 0.0, 0.0, 0.3618], ["Ga", 0.1667, 0.3333, 0.3618], ["Ga", 0.3333, 0.6667, 0.3618], ["Ga", 0.3333, 0.1667, 0.3618], ["Ga", 0.5, 0.5, 0.3618], ["Ga", 0.6667, 0.8333, 0.3618], ["Ga", 0.5, 0.0, 0.3618], ["Ga", 0.6667, 0.3333, 0.3618], ["Ga", 0.8333, 0.6667, 0.3618], ["Ga", 0.8333, 0.1667, 0.3618], ["N", 0.1667, 0.6667, 0.3487], ["N", 0.3333, 1.0, 0.3487], ["N", 0.1667, 0.1667, 0.3487], ["N", 0.3333, 0.5, 0.3487], ["N", 0.5, 0.8333, 0.3487], ["N", 0.5, 0.3333, 0.3487], ["N", 0.6667, 0.6667, 0.3487], ["N", 0.8333, 1.0, 0.3487], ["N", 0.6667, 0.1667, 0.3487], ["N", 0.8333, 0.5, 0.3487], ["N", 0.0, 0.8333, 0.3487], ["N", 1.0, 0.3333, 0.3487], ["H", 0.3333, 1.0, 0.3278], ["H", 0.1667, 0.1667, 0.3278], ["H", 0.3333, 0.5, 0.3278], ["H", 0.5, 0.8333, 0.3278], ["H", 0.6667, 0.6667, 0.3278], ["H", 0.6667, 0.1667, 0.3278], ["H", 0.8333, 0.5, 0.3278], ["H", 0.0, 0.8333, 0.3278], ["H", 1.0, 0.3333, 0.3278], ["Ga", 0.9979, 0.5045, 0.0004], ["Ga", 0.168, 0.8329, 0.004], ["Ga", 0.9984, 0.999, 0.0071], ["Ga", 0.1734, 0.3418, 0.9981], ["Ga", 0.3325, 0.6669, 0.0], ["Ga", 0.3319, 0.1626, 0.0006], ["Ga", 0.4966, 0.4948, 0.0028], ["Ga", 0.6656, 0.8275, 0.9982], ["Ga", 0.504, 0.0067, 0.0007], ["Ga", 0.6667, 0.3404, 0.0013], ["Ga", 0.8388, 0.6734, 0.9987], ["Ga", 0.8315, 0.1667, 0.9972], ["N", 0.1671, 0.667, 0.0142], ["N", 0.3356, 1.0, 0.0139], ["N", 0.1663, 0.1702, 0.0123], ["N", 0.336, 0.5036, 0.0143], ["N", 0.5025, 0.8359, 0.0111], ["N", 0.4943, 0.3273, 0.0142], ["N", 0.6662, 0.6626, 0.0125], ["N", 0.8301, 0.9993, 0.012], ["N", 0.6717, 0.1737, 0.0131], ["N", 0.8326, 0.5059, 0.0137], ["N", 0.0021, 0.835, 0.0157], ["N", 0.0004, 0.3338, 0.0104], ["Ga", 0.1668, 0.6659, 0.0539], ["Ga", 0.3344, 0.0005, 0.0539], ["Ga", 0.1685, 0.1693, 0.0536], ["Ga", 0.3335, 0.5007, 0.0538], ["Ga", 0.5001, 0.8333, 0.0525], ["Ga", 0.4997, 0.3324, 0.054], ["Ga", 0.6673, 0.6664, 0.0529], ["Ga", 0.8308, 0.0001, 0.0534], ["Ga", 0.6679, 0.1681, 0.053], ["Ga", 0.8334, 0.5012, 0.0533], ["Ga", 0.9995, 0.8316, 0.055], ["Ga", 0.9999, 0.3332, 0.052], ["N", 0.0, 0.5, 0.0663], ["N", 0.1667, 0.8333, 0.0663], ["N", 0.0, 0.0, 0.0663], ["N", 0.1667, 0.3333, 0.0663], ["N", 0.3333, 0.6667, 0.0663], ["N", 0.3333, 0.1667, 0.0663], ["N", 0.5, 0.5, 0.0663], ["N", 0.6667, 0.8333, 0.0663], ["N", 0.5, 0.0, 0.0663], ["N", 0.6667, 0.3333, 0.0663], ["N", 0.8333, 0.6667, 0.0663], ["N", 0.8333, 0.1667, 0.0663], ["Ga", 0.0, 0.5, 0.1064], ["Ga", 0.1667, 0.8333, 0.1064], ["Ga", 0.0, 0.0, 0.1064], ["Ga", 0.1667, 0.3333, 0.1064], ["Ga", 0.3333, 0.6667, 0.1064], ["Ga", 0.3333, 0.1667, 0.1064], ["Ga", 0.5, 0.5, 0.1064], ["Ga", 0.6667, 0.8333, 0.1064], ["Ga", 0.5, 0.0, 0.1064], ["Ga", 0.6667, 0.3333, 0.1064], ["Ga", 0.8333, 0.6667, 0.1064], ["Ga", 0.8333, 0.1667, 0.1064], ["N", 0.1667, 0.6667, 0.1195], ["N", 0.3333, 1.0, 0.1195], ["N", 0.1667, 0.1667, 0.1195], ["N", 0.3333, 0.5, 0.1195], ["N", 0.5, 0.8333, 0.1195], ["N", 0.5, 0.3333, 0.1195], ["N", 0.6667, 0.6667, 0.1195], ["N", 0.8333, 1.0, 0.1195], ["N", 0.6667, 0.1667, 0.1195], ["N", 0.8333, 0.5, 0.1195], ["N", 0.0, 0.8333, 0.1195], ["N", 1.0, 0.3333, 0.1195], ["Ga", 0.1667, 0.6667, 0.1596], ["Ga", 0.3333, 1.0, 0.1596], ["Ga", 0.1667, 0.1667, 0.1596], ["Ga", 0.3333, 0.5, 0.1596], ["Ga", 0.5, 0.8333, 0.1596], ["Ga", 0.5, 0.3333, 0.1596], ["Ga", 0.6667, 0.6667, 0.1596], ["Ga", 0.8333, 1.0, 0.1596], ["Ga", 0.6667, 0.1667, 0.1596], ["Ga", 0.8333, 0.5, 0.1596], ["Ga", 0.0, 0.8333, 0.1596], ["Ga", 1.0, 0.3333, 0.1596], ["N", 0.0, 0.5, 0.1727], ["N", 0.1667, 0.8333, 0.1727], ["N", 0.0, 0.0, 0.1727], ["N", 0.1667, 0.3333, 0.1727], ["N", 0.3333, 0.6667, 0.1727], ["N", 0.3333, 0.1667, 0.1727], ["N", 0.5, 0.5, 0.1727], ["N", 0.6667, 0.8333, 0.1727], ["N", 0.5, 0.0, 0.1727], ["N", 0.6667, 0.3333, 0.1727], ["N", 0.8333, 0.6667, 0.1727], ["N", 0.8333, 0.1667, 0.1727], ["Ga", 0.0, 0.5, 0.2127], ["Ga", 0.1667, 0.8333, 0.2127], ["Ga", 0.0, 0.0, 0.2127], ["Ga", 0.1667, 0.3333, 0.2127], ["Ga", 0.3333, 0.6667, 0.2127], ["Ga", 0.3333, 0.1667, 0.2127], ["Ga", 0.5, 0.5, 0.2127], ["Ga", 0.6667, 0.8333, 0.2127], ["Ga", 0.5, 0.0, 0.2127], ["Ga", 0.6667, 0.3333, 0.2127], ["Ga", 0.8333, 0.6667, 0.2127], ["Ga", 0.8333, 0.1667, 0.2127], ["N", 0.1667, 0.6667, 0.2258], ["N", 0.3333, 1.0, 0.2258], ["N", 0.1667, 0.1667, 0.2258], ["N", 0.3333, 0.5, 0.2258], ["N", 0.5, 0.8333, 0.2258], ["N", 0.5, 0.3333, 0.2258], ["N", 0.6667, 0.6667, 0.2258], ["N", 0.8333, 1.0, 0.2258], ["N", 0.6667, 0.1667, 0.2258], ["N", 0.8333, 0.5, 0.2258], ["N", 0.0, 0.8333, 0.2258], ["N", 1.0, 0.3333, 0.2258], ["H", 0.3333, 1.0, 0.2467], ["H", 0.1667, 0.1667, 0.2467], ["H", 0.3333, 0.5, 0.2467], ["H", 0.5, 0.8333, 0.2467], ["H", 0.6667, 0.6667, 0.2467], ["H", 0.6667, 0.1667, 0.2467], ["H", 0.8333, 0.5, 0.2467], ["H", 0.0, 0.8333, 0.2467], ["H", 1.0, 0.3333, 0.2467], ["B", 0.3547, 0.1731, 0.7064], ["B", 0.9291, 0.6315, 0.9], ["B", 0.4387, 0.706, 0.6725], ["B", 0.5785, 0.8715, 0.8806], ["O", 0.6144, 0.5239, 0.8244], ["B", 0.2088, 0.3146, 0.7543], ["B", 0.2886, 0.0474, 0.7473], ["B", 0.863, 0.7142, 0.8172], ["B", 0.0966, 0.6865, 0.7717], ["B", 0.719, 0.8825, 0.7484], ["B", 0.3756, 0.6227, 0.8568], ["O", 0.011, 0.6441, 0.9216], ["N", 0.1212, 0.3244, 0.6889], ["O", 0.5158, 0.0554, 0.9636], ["O", 0.5677, 0.4062, 0.9222], ["B", 0.0363, 0.8292, 0.6751], ["O", 0.6723, 0.3716, 0.6085], ["B", 0.2197, 0.2941, 0.7017], ["B", 0.4763, 0.4842, 0.8215], ["O", 0.8871, 0.6879, 0.6091], ["B", 0.2804, 0.0862, 0.8306], ["B", 0.6298, 0.533, 0.6952], ["O", 0.3046, 0.6662, 0.6639], ["O", 0.7164, 0.9272, 0.8766], ["N", 0.0619, 0.4689, 0.7235], ["N", 0.222, 0.5292, 0.8583], ["B", 0.0248, 0.4871, 0.6353], ["B", 0.9785, 0.7737, 0.6274], ["O", 0.467, 0.4339, 0.9632], ["B", 0.0152, 0.8463, 0.9543], ["B", 0.5488, 0.7007, 0.6266], ["B", 0.7731, 0.7864, 0.9483], ["B", 0.9745, 0.5743, 0.8137], ["B", 0.8538, 0.3958, 0.8785], ["B", 0.2489, 0.2882, 0.8066], ["O", 0.2409, 0.1621, 0.8173], ["N", 0.851, 0.5852, 0.8208], ["B", 0.6519, 0.3556, 0.6665], ["N", 0.4072, 0.5329, 0.84], ["O", 0.5196, 0.9338, 0.8964], ["O", 0.8431, 0.507, 0.8875], ["B", 0.875, 0.9258, 0.7919], ["O", 0.2876, 0.2294, 0.6924], ["O", 0.0086, 0.1795, 0.6495], ["B", 0.0069, 0.1692, 0.7789], ["B", 0.1957, 0.0107, 0.9544], ["O", 0.7352, 0.2648, 0.8797], ["O", 0.4737, 0.7371, 0.6991], ["O", 0.9283, 0.1835, 0.7592], ["O", 0.4108, 0.1041, 0.6933], ["O", 0.8069, 0.8745, 0.767], ["O", 0.9455, 0.7526, 0.6543], ["O", 0.9482, 0.0658, 0.798], ["B", 0.4521, 0.3862, 0.9078], ["O", 0.1283, 0.6228, 0.6313], ["N", 0.2217, 0.3925, 0.9608], ["O", 0.1168, 0.8866, 0.6199], ["B", 0.295, 0.9629, 0.8692], ["O", 0.7049, 0.9965, 0.7452], ["O", 0.1757, 0.3322, 0.8256], ["N", 0.8778, 0.7652, 0.9632], ["O", 0.5913, 0.4027, 0.6848], ["O", 0.1013, 0.4946, 0.9345], ["O", 0.4268, 0.9743, 0.657], ["B", 0.7013, 0.4739, 0.8161], ["B", 0.8862, 0.8346, 0.9004], ["O", 0.1468, 0.87, 0.9662], ["B", 0.0863, 0.5113, 0.8543], ["B", 0.4403, 0.9438, 0.6304], ["O", 0.2739, 0.9678, 0.8195], ["O", 0.358, 0.1747, 0.7345], ["O", 0.6465, 0.8052, 0.612], ["N", 0.1613, 0.2572, 0.7788], ["B", 0.5535, 0.6918, 0.7126], ["O", 0.0175, 0.4002, 0.6545], ["O", 0.4531, 0.5707, 0.6135], ["O", 0.7733, 0.4415, 0.6523], ["O", 0.2877, 0.6411, 0.9635], ["O", 0.146, 0.9569, 0.6675], ["O", 0.9182, 0.4515, 0.615], ["B", 0.4199, 0.2028, 0.8785], ["O", 0.0044, 0.0541, 0.6111], ["B", 0.1015, 0.8037, 0.7261], ["O", 0.2981, 0.1319, 0.9626], ["O", 0.9729, 0.4077, 0.8685], ["O", 0.6718, 0.7992, 0.9611], ["O", 0.1883, 0.9408, 0.732], ["B", 0.8812, 0.6371, 0.7045], ["O", 0.4984, 0.1682, 0.8957], ["N", 0.3254, 0.0939, 0.8601], ["O", 0.0629, 0.5785, 0.8333], ["O", 0.5899, 0.2168, 0.6601], ["B", 0.2555, 0.4455, 0.8401], ["N", 0.7165, 0.1816, 0.7741], ["O", 0.0768, 0.9705, 0.9385], ["O", 0.0059, 0.571, 0.7866], ["O", 0.8761, 0.5241, 0.7163], ["B", 0.78, 0.1218, 0.76], ["N", 0.0795, 0.6874, 0.7427], ["B", 0.3231, 0.4524, 0.6223], ["O", 0.8558, 0.103, 0.9116], ["O", 0.9332, 0.9638, 0.889], ["O", 0.6421, 0.7618, 0.7331], ["B", 0.1796, 0.9925, 0.6409], ["O", 0.3238, 0.3629, 0.6422], ["O", 0.4227, 0.3261, 0.8823], ["B", 0.9552, 0.1332, 0.6233], ["B", 0.3931, 0.8351, 0.8828], ["B", 0.1216, 0.3983, 0.7145], ["B", 0.6314, 0.1992, 0.8982], ["B", 0.3223, 0.2559, 0.6274], ["B", 0.03, 0.5635, 0.9409], ["B", 0.8334, 0.0009, 0.8924], ["O", 0.6541, 0.3787, 0.9645], ["B", 0.7816, 0.4189, 0.625], ["B", 0.263, 0.6973, 0.6404], ["N", 0.0145, 0.7685, 0.7015], ["N", 0.2264, 0.3594, 0.7286], ["B", 0.0474, 0.2989, 0.6636], ["B", 0.475, 0.1016, 0.6701], ["O", 0.5355, 0.7128, 0.6541], ["N", 0.778, 0.1417, 0.9594], ["O", 0.3663, 0.2944, 0.6012], ["N", 0.8783, 0.8313, 0.8104], ["O", 0.3943, 0.3904, 0.8019], ["B", 0.6915, 0.2634, 0.7894], ["O", 0.7819, 0.7948, 0.9202], ["O", 0.3174, 0.0407, 0.7738], ["B", 0.6396, 0.1189, 0.9524], ["O", 0.3554, 0.41, 0.9202], ["N", 0.6709, 0.3482, 0.8048], ["O", 0.53, 0.5615, 0.7039], ["O", 0.2051, 0.4271, 0.6092], ["B", 0.3428, 0.4091, 0.9482], ["O", 0.3527, 0.802, 0.6226], ["O", 0.6753, 0.1655, 0.9234], ["O", 0.5182, 0.036, 0.6115], ["O", 0.9303, 0.749, 0.8908], ["B", 0.5684, 0.405, 0.9502], ["B", 0.2046, 0.512, 0.9525], ["B", 0.7951, 0.1405, 0.9305], ["N", 0.4509, 0.7547, 0.8699], ["B", 0.2602, 0.9347, 0.7924], ["O", 0.2836, 0.123, 0.635], ["O", 0.7646, 0.6373, 0.6961], ["N", 0.2737, 0.8458, 0.8792], ["B", 0.0041, 0.55, 0.7279], ["O", 0.9792, 0.5583, 0.966], ["O", 0.8666, 0.1699, 0.6118], ["O", 0.1955, 0.7979, 0.7861]]}, "structure_after_r2scan": {"lattice_angstrom": [[9.567, 5.524, 0.0], [-9.567, 5.524, 0.0], [0.0, 0.0, 48.833]], "sites_fractional": [["Ga", 0.9897, 0.4934, 0.5764], ["Ga", 0.1621, 0.8394, 0.5762], ["Ga", 0.9982, 0.0042, 0.574], ["Ga", 0.1734, 0.3397, 0.5748], ["Ga", 0.3355, 0.6741, 0.5744], ["Ga", 0.3351, 0.1714, 0.5711], ["Ga", 0.5014, 0.501, 0.573], ["Ga", 0.6658, 0.8264, 0.575], ["Ga", 0.5047, 0.0024, 0.5742], ["Ga", 0.667, 0.3337, 0.5732], ["Ga", 0.8388, 0.6683, 0.572], ["Ga", 0.8371, 0.162, 0.5762], ["N", 0.1618, 0.6678, 0.5657], ["N", 0.3326, 0.9992, 0.5626], ["N", 0.1662, 0.1713, 0.5606], ["N", 0.3376, 0.5093, 0.5611], ["N", 0.5014, 0.8334, 0.5616], ["N", 0.5048, 0.3383, 0.5594], ["N", 0.6697, 0.6637, 0.5608], ["N", 0.8272, 0.9938, 0.561], ["N", 0.6719, 0.167, 0.5619], ["N", 0.8351, 0.4991, 0.5602], ["N", 0.0038, 0.8407, 0.5608], ["N", 0.0032, 0.3359, 0.5628], ["Ga", 0.1653, 0.6664, 0.5221], ["Ga", 0.333, 0.9993, 0.5215], ["Ga", 0.1657, 0.1673, 0.521], ["Ga", 0.3336, 0.5009, 0.5211], ["Ga", 0.5008, 0.8333, 0.5214], ["Ga", 0.5016, 0.3349, 0.5203], ["Ga", 0.667, 0.6665, 0.521], ["Ga", 0.8322, 0.9992, 0.5215], ["Ga", 0.6683, 0.1668, 0.5217], ["Ga", 0.8336, 0.4994, 0.5208], ["Ga", 0.001, 0.8352, 0.521], ["Ga", 0.0003, 0.3335, 0.5221], ["N", 0.0, 0.5, 0.5083], ["N", 0.1667, 0.8333, 0.5083], ["N", 0.0, 0.0, 0.5083], ["N", 0.1667, 0.3333, 0.5083], ["N", 0.3333, 0.6667, 0.5083], ["N", 0.3333, 0.1667, 0.5083], ["N", 0.5, 0.5, 0.5083], ["N", 0.6667, 0.8333, 0.5083], ["N", 0.5, 0.0, 0.5083], ["N", 0.6667, 0.3333, 0.5083], ["N", 0.8333, 0.6667, 0.5083], ["N", 0.8333, 0.1667, 0.5083], ["Ga", 0.0, 0.5, 0.4682], ["Ga", 0.1667, 0.8333, 0.4682], ["Ga", 0.0, 0.0, 0.4682], ["Ga", 0.1667, 0.3333, 0.4682], ["Ga", 0.3333, 0.6667, 0.4682], ["Ga", 0.3333, 0.1667, 0.4682], ["Ga", 0.5, 0.5, 0.4682], ["Ga", 0.6667, 0.8333, 0.4682], ["Ga", 0.5, 0.0, 0.4682], ["Ga", 0.6667, 0.3333, 0.4682], ["Ga", 0.8333, 0.6667, 0.4682], ["Ga", 0.8333, 0.1667, 0.4682], ["N", 0.1667, 0.6667, 0.4551], ["N", 0.3333, 1.0, 0.4551], ["N", 0.1667, 0.1667, 0.4551], ["N", 0.3333, 0.5, 0.4551], ["N", 0.5, 0.8333, 0.4551], ["N", 0.5, 0.3333, 0.4551], ["N", 0.6667, 0.6667, 0.4551], ["N", 0.8333, 1.0, 0.4551], ["N", 0.6667, 0.1667, 0.4551], ["N", 0.8333, 0.5, 0.4551], ["N", 0.0, 0.8333, 0.4551], ["N", 1.0, 0.3333, 0.4551], ["Ga", 0.1667, 0.6667, 0.415], ["Ga", 0.3333, 1.0, 0.415], ["Ga", 0.1667, 0.1667, 0.415], ["Ga", 0.3333, 0.5, 0.415], ["Ga", 0.5, 0.8333, 0.415], ["Ga", 0.5, 0.3333, 0.415], ["Ga", 0.6667, 0.6667, 0.415], ["Ga", 0.8333, 1.0, 0.415], ["Ga", 0.6667, 0.1667, 0.415], ["Ga", 0.8333, 0.5, 0.415], ["Ga", 0.0, 0.8333, 0.415], ["Ga", 1.0, 0.3333, 0.415], ["N", 0.0, 0.5, 0.4019], ["N", 0.1667, 0.8333, 0.4019], ["N", 0.0, 0.0, 0.4019], ["N", 0.1667, 0.3333, 0.4019], ["N", 0.3333, 0.6667, 0.4019], ["N", 0.3333, 0.1667, 0.4019], ["N", 0.5, 0.5, 0.4019], ["N", 0.6667, 0.8333, 0.4019], ["N", 0.5, 0.0, 0.4019], ["N", 0.6667, 0.3333, 0.4019], ["N", 0.8333, 0.6667, 0.4019], ["N", 0.8333, 0.1667, 0.4019], ["Ga", 0.0, 0.5, 0.3618], ["Ga", 0.1667, 0.8333, 0.3618], ["Ga", 0.0, 0.0, 0.3618], ["Ga", 0.1667, 0.3333, 0.3618], ["Ga", 0.3333, 0.6667, 0.3618], ["Ga", 0.3333, 0.1667, 0.3618], ["Ga", 0.5, 0.5, 0.3618], ["Ga", 0.6667, 0.8333, 0.3618], ["Ga", 0.5, 0.0, 0.3618], ["Ga", 0.6667, 0.3333, 0.3618], ["Ga", 0.8333, 0.6667, 0.3618], ["Ga", 0.8333, 0.1667, 0.3618], ["N", 0.1667, 0.6667, 0.3487], ["N", 0.3333, 1.0, 0.3487], ["N", 0.1667, 0.1667, 0.3487], ["N", 0.3333, 0.5, 0.3487], ["N", 0.5, 0.8333, 0.3487], ["N", 0.5, 0.3333, 0.3487], ["N", 0.6667, 0.6667, 0.3487], ["N", 0.8333, 1.0, 0.3487], ["N", 0.6667, 0.1667, 0.3487], ["N", 0.8333, 0.5, 0.3487], ["N", 0.0, 0.8333, 0.3487], ["N", 1.0, 0.3333, 0.3487], ["H", 0.3333, 1.0, 0.3278], ["H", 0.1667, 0.1667, 0.3278], ["H", 0.3333, 0.5, 0.3278], ["H", 0.5, 0.8333, 0.3278], ["H", 0.6667, 0.6667, 0.3278], ["H", 0.6667, 0.1667, 0.3278], ["H", 0.8333, 0.5, 0.3278], ["H", 0.0, 0.8333, 0.3278], ["H", 1.0, 0.3333, 0.3278], ["Ga", 0.9978, 0.5024, 0.0011], ["Ga", 0.1669, 0.83, 0.0037], ["Ga", 0.9964, 0.9948, 0.0059], ["Ga", 0.1724, 0.3392, 0.9978], ["Ga", 0.332, 0.6639, 0.9997], ["Ga", 0.3298, 0.159, 0.0001], ["Ga", 0.4959, 0.4915, 0.0014], ["Ga", 0.665, 0.8246, 0.9975], ["Ga", 0.5024, 0.0039, 0.0006], ["Ga", 0.6659, 0.3378, 0.0009], ["Ga", 0.8393, 0.6712, 0.9982], ["Ga", 0.829, 0.1635, 0.9966], ["N", 0.168, 0.6655, 0.0145], ["N", 0.3343, 0.9977, 0.014], ["N", 0.1648, 0.1672, 0.0121], ["N", 0.3366, 0.5011, 0.014], ["N", 0.5022, 0.8335, 0.0111], ["N", 0.4927, 0.3248, 0.0139], ["N", 0.6654, 0.6594, 0.0122], ["N", 0.829, 0.9967, 0.0118], ["N", 0.6705, 0.1716, 0.013], ["N", 0.8312, 0.5033, 0.0138], ["N", 0.0019, 0.8324, 0.0158], ["N", 0.9991, 0.3309, 0.0105], ["Ga", 0.167, 0.666, 0.0539], ["Ga", 0.3342, 0.0002, 0.0538], ["Ga", 0.168, 0.1687, 0.0533], ["Ga", 0.334, 0.5005, 0.0534], ["Ga", 0.5002, 0.833, 0.0522], ["Ga", 0.4994, 0.3323, 0.0536], ["Ga", 0.6669, 0.6656, 0.0525], ["Ga", 0.8307, 0.9998, 0.0531], ["Ga", 0.6678, 0.168, 0.0529], ["Ga", 0.8328, 0.501, 0.0533], ["Ga", 0.9995, 0.8316, 0.0549], ["Ga", 0.9996, 0.3325, 0.0519], ["N", 0.0, 0.5, 0.0663], ["N", 0.1667, 0.8333, 0.0663], ["N", 0.0, 0.0, 0.0663], ["N", 0.1667, 0.3333, 0.0663], ["N", 0.3333, 0.6667, 0.0663], ["N", 0.3333, 0.1667, 0.0663], ["N", 0.5, 0.5, 0.0663], ["N", 0.6667, 0.8333, 0.0663], ["N", 0.5, 0.0, 0.0663], ["N", 0.6667, 0.3333, 0.0663], ["N", 0.8333, 0.6667, 0.0663], ["N", 0.8333, 0.1667, 0.0663], ["Ga", 0.0, 0.5, 0.1064], ["Ga", 0.1667, 0.8333, 0.1064], ["Ga", 0.0, 0.0, 0.1064], ["Ga", 0.1667, 0.3333, 0.1064], ["Ga", 0.3333, 0.6667, 0.1064], ["Ga", 0.3333, 0.1667, 0.1064], ["Ga", 0.5, 0.5, 0.1064], ["Ga", 0.6667, 0.8333, 0.1064], ["Ga", 0.5, 0.0, 0.1064], ["Ga", 0.6667, 0.3333, 0.1064], ["Ga", 0.8333, 0.6667, 0.1064], ["Ga", 0.8333, 0.1667, 0.1064], ["N", 0.1667, 0.6667, 0.1195], ["N", 0.3333, 1.0, 0.1195], ["N", 0.1667, 0.1667, 0.1195], ["N", 0.3333, 0.5, 0.1195], ["N", 0.5, 0.8333, 0.1195], ["N", 0.5, 0.3333, 0.1195], ["N", 0.6667, 0.6667, 0.1195], ["N", 0.8333, 1.0, 0.1195], ["N", 0.6667, 0.1667, 0.1195], ["N", 0.8333, 0.5, 0.1195], ["N", 0.0, 0.8333, 0.1195], ["N", 1.0, 0.3333, 0.1195], ["Ga", 0.1667, 0.6667, 0.1596], ["Ga", 0.3333, 1.0, 0.1596], ["Ga", 0.1667, 0.1667, 0.1596], ["Ga", 0.3333, 0.5, 0.1596], ["Ga", 0.5, 0.8333, 0.1596], ["Ga", 0.5, 0.3333, 0.1596], ["Ga", 0.6667, 0.6667, 0.1596], ["Ga", 0.8333, 1.0, 0.1596], ["Ga", 0.6667, 0.1667, 0.1596], ["Ga", 0.8333, 0.5, 0.1596], ["Ga", 0.0, 0.8333, 0.1596], ["Ga", 1.0, 0.3333, 0.1596], ["N", 0.0, 0.5, 0.1727], ["N", 0.1667, 0.8333, 0.1727], ["N", 0.0, 0.0, 0.1727], ["N", 0.1667, 0.3333, 0.1727], ["N", 0.3333, 0.6667, 0.1727], ["N", 0.3333, 0.1667, 0.1727], ["N", 0.5, 0.5, 0.1727], ["N", 0.6667, 0.8333, 0.1727], ["N", 0.5, 0.0, 0.1727], ["N", 0.6667, 0.3333, 0.1727], ["N", 0.8333, 0.6667, 0.1727], ["N", 0.8333, 0.1667, 0.1727], ["Ga", 0.0, 0.5, 0.2127], ["Ga", 0.1667, 0.8333, 0.2127], ["Ga", 0.0, 0.0, 0.2127], ["Ga", 0.1667, 0.3333, 0.2127], ["Ga", 0.3333, 0.6667, 0.2127], ["Ga", 0.3333, 0.1667, 0.2127], ["Ga", 0.5, 0.5, 0.2127], ["Ga", 0.6667, 0.8333, 0.2127], ["Ga", 0.5, 0.0, 0.2127], ["Ga", 0.6667, 0.3333, 0.2127], ["Ga", 0.8333, 0.6667, 0.2127], ["Ga", 0.8333, 0.1667, 0.2127], ["N", 0.1667, 0.6667, 0.2258], ["N", 0.3333, 1.0, 0.2258], ["N", 0.1667, 0.1667, 0.2258], ["N", 0.3333, 0.5, 0.2258], ["N", 0.5, 0.8333, 0.2258], ["N", 0.5, 0.3333, 0.2258], ["N", 0.6667, 0.6667, 0.2258], ["N", 0.8333, 1.0, 0.2258], ["N", 0.6667, 0.1667, 0.2258], ["N", 0.8333, 0.5, 0.2258], ["N", 0.0, 0.8333, 0.2258], ["N", 1.0, 0.3333, 0.2258], ["H", 0.3333, 1.0, 0.2467], ["H", 0.1667, 0.1667, 0.2467], ["H", 0.3333, 0.5, 0.2467], ["H", 0.5, 0.8333, 0.2467], ["H", 0.6667, 0.6667, 0.2467], ["H", 0.6667, 0.1667, 0.2467], ["H", 0.8333, 0.5, 0.2467], ["H", 0.0, 0.8333, 0.2467], ["H", 1.0, 0.3333, 0.2467], ["B", 0.3402, 0.1025, 0.7074], ["B", 0.9233, 0.6154, 0.9013], ["B", 0.4492, 0.6472, 0.6718], ["B", 0.5491, 0.8147, 0.8856], ["O", 0.5703, 0.4284, 0.8285], ["B", 0.1675, 0.2209, 0.7577], ["B", 0.2593, 0.9782, 0.7486], ["B", 0.8046, 0.6277, 0.825], ["B", 0.0387, 0.622, 0.7718], ["B", 0.6712, 0.7812, 0.7558], ["B", 0.3549, 0.5684, 0.8573], ["O", 0.0073, 0.6472, 0.9238], ["N", 0.1287, 0.2838, 0.6899], ["O", 0.5088, 0.0475, 0.9638], ["O", 0.5327, 0.3431, 0.9227], ["B", 0.0278, 0.7662, 0.675], ["O", 0.6733, 0.3412, 0.6101], ["B", 0.2039, 0.2266, 0.704], ["B", 0.4379, 0.4066, 0.824], ["O", 0.8857, 0.6641, 0.6072], ["B", 0.2177, 0.0188, 0.8364], ["B", 0.6164, 0.4575, 0.6963], ["O", 0.3185, 0.6138, 0.6614], ["O", 0.6864, 0.9037, 0.8802], ["N", 0.0501, 0.402, 0.7272], ["N", 0.2007, 0.491, 0.8569], ["B", 0.0285, 0.4481, 0.6357], ["B", 0.9774, 0.7349, 0.6266], ["O", 0.461, 0.422, 0.962], ["B", 0.0172, 0.8386, 0.953], ["B", 0.5604, 0.6578, 0.6259], ["B", 0.7706, 0.7766, 0.9479], ["B", 0.9386, 0.5136, 0.8135], ["B", 0.8395, 0.374, 0.8795], ["B", 0.2076, 0.2245, 0.81], ["O", 0.1964, 0.1209, 0.8298], ["N", 0.8086, 0.5047, 0.8232], ["B", 0.6465, 0.2843, 0.669], ["N", 0.3794, 0.4714, 0.841], ["O", 0.4764, 0.8482, 0.9049], ["O", 0.8396, 0.4815, 0.8931], ["B", 0.8173, 0.8265, 0.8013], ["O", 0.2724, 0.162, 0.6945], ["O", 0.0169, 0.1484, 0.6494], ["B", 0.9687, 0.0676, 0.7829], ["B", 0.1954, 0.0025, 0.9532], ["O", 0.7145, 0.2474, 0.88], ["O", 0.4746, 0.6671, 0.6988], ["O", 0.8863, 0.0804, 0.7639], ["O", 0.3939, 0.035, 0.6925], ["O", 0.7394, 0.7663, 0.7775], ["O", 0.9436, 0.6952, 0.6528], ["O", 0.9178, 0.9659, 0.8023], ["B", 0.4154, 0.3228, 0.9084], ["O", 0.1424, 0.5759, 0.6288], ["N", 0.2186, 0.3881, 0.9605], ["O", 0.118, 0.8488, 0.62], ["B", 0.2552, 0.8827, 0.8718], ["O", 0.6603, 0.8965, 0.7511], ["O", 0.1406, 0.2962, 0.8228], ["N", 0.8813, 0.769, 0.9635], ["O", 0.5803, 0.3261, 0.6868], ["O", 0.0989, 0.4943, 0.9346], ["O", 0.4193, 0.909, 0.656], ["B", 0.662, 0.3894, 0.818], ["B", 0.8671, 0.8045, 0.8986], ["O", 0.1481, 0.8649, 0.9661], ["B", 0.0686, 0.4802, 0.8527], ["B", 0.4399, 0.8932, 0.629], ["O", 0.1879, 0.9022, 0.8214], ["O", 0.3479, 0.1, 0.7354], ["O", 0.6407, 0.7717, 0.6112], ["N", 0.1218, 0.1631, 0.7822], ["B", 0.5372, 0.6105, 0.715], ["O", 0.0217, 0.3645, 0.6555], ["O", 0.477, 0.5224, 0.6128], ["O", 0.7662, 0.3758, 0.6548], ["O", 0.2864, 0.6362, 0.9636], ["O", 0.1374, 0.8969, 0.6685], ["O", 0.9191, 0.4257, 0.617], ["B", 0.3769, 0.1259, 0.8803], ["O", 0.9988, 0.0203, 0.6109], ["B", 0.0803, 0.7372, 0.7262], ["O", 0.2921, 0.1254, 0.9623], ["O", 0.9519, 0.3827, 0.8674], ["O", 0.6711, 0.7939, 0.9607], ["O", 0.1611, 0.8755, 0.7321], ["B", 0.8686, 0.5664, 0.7032], ["O", 0.4752, 0.1057, 0.894], ["N", 0.2769, 0.0122, 0.8638], ["O", 0.0461, 0.5435, 0.8309], ["O", 0.5909, 0.146, 0.6626], ["B", 0.2268, 0.4027, 0.8385], ["N", 0.6821, 0.097, 0.776], ["O", 0.081, 0.9585, 0.936], ["O", 0.9582, 0.5004, 0.786], ["O", 0.8654, 0.4546, 0.7149], ["B", 0.7409, 0.0251, 0.7642], ["N", 0.0567, 0.6222, 0.743], ["B", 0.3432, 0.4, 0.6226], ["O", 0.8501, 0.0769, 0.913], ["O", 0.9069, 0.9314, 0.8875], ["O", 0.6081, 0.667, 0.7381], ["B", 0.1805, 0.9447, 0.6431], ["O", 0.3427, 0.3229, 0.6452], ["O", 0.3698, 0.2438, 0.8855], ["B", 0.9613, 0.108, 0.6236], ["B", 0.3625, 0.7605, 0.8873], ["B", 0.1102, 0.3333, 0.7173], ["B", 0.6128, 0.1644, 0.8972], ["B", 0.3287, 0.2076, 0.6313], ["B", 0.0304, 0.5648, 0.9417], ["B", 0.8115, 0.9721, 0.893], ["O", 0.6521, 0.3743, 0.9644], ["B", 0.7792, 0.3768, 0.6273], ["B", 0.2765, 0.6436, 0.6381], ["N", 0.0005, 0.6996, 0.7004], ["N", 0.1884, 0.2661, 0.732], ["B", 0.0568, 0.2654, 0.6649], ["B", 0.4675, 0.0343, 0.6709], ["O", 0.5493, 0.66, 0.6536], ["N", 0.7707, 0.1324, 0.959], ["O", 0.3657, 0.2444, 0.605], ["N", 0.8034, 0.7427, 0.824], ["O", 0.3545, 0.3156, 0.8041], ["B", 0.6592, 0.1824, 0.7907], ["O", 0.7693, 0.7632, 0.92], ["O", 0.2681, 0.9731, 0.7762], ["B", 0.6303, 0.1009, 0.9516], ["O", 0.3357, 0.3729, 0.9197], ["N", 0.6349, 0.2655, 0.806], ["O", 0.515, 0.4815, 0.7058], ["O", 0.2246, 0.3845, 0.6112], ["B", 0.333, 0.3914, 0.9471], ["O", 0.3671, 0.7485, 0.6193], ["O", 0.6586, 0.1255, 0.9219], ["O", 0.506, 0.9956, 0.6112], ["O", 0.9151, 0.722, 0.8891], ["B", 0.5535, 0.3786, 0.9496], ["B", 0.2023, 0.5082, 0.9522], ["B", 0.7844, 0.1163, 0.9302], ["N", 0.4325, 0.6963, 0.8723], ["B", 0.1798, 0.8728, 0.7943], ["O", 0.2869, 0.0754, 0.6395], ["O", 0.7499, 0.5658, 0.6952], ["N", 0.2435, 0.7705, 0.8823], ["B", 0.9915, 0.4837, 0.7285], ["O", 0.9824, 0.559, 0.9673], ["O", 0.8797, 0.1551, 0.612], ["O", 0.084, 0.7412, 0.7871]]}, "definitions": "The barrier for holes is the channel's valence edge less the insulator's, and that for electrons is the insulator's conduction edge less the channel's. By our own rule, the glass's valence edge passes over one filled level for every 20 anions, which in oxides usually puts it 0.2 to 0.7 eV under the highest, and with nitrogen can put it further. Its conduction edge passes over up to as many empty levels that are spread over fewer than ten atoms.", "run_times": ["r²SCAN and HSE06 on the channel's crystal (4 atoms): 11 s on 16 vCPUs (Intel Xeon).", "melt, quench and vibrations of the glass with PET-MAD, 6 runs (137 atoms): 1,628 to 3,449 s each on 4 vCPUs (AMD EPYC, Intel Xeon).", "r²SCAN relaxation of the glass in the DFT code, 6 runs (137 atoms): 357 to 791 s each on 16 vCPUs (AMD EPYC, Intel Xeon).", "levels of the glass in the DFT code, once with HSE06 and twice with dielectric-dependent PBE0, 6 runs (137 atoms): 206 to 301 s each on 16 vCPUs (AMD EPYC).", "melt and quench of the insulator on the channel with PET-MAD, 10 runs (318 atoms): 726 to 1,515 s each on 16 vCPUs (AMD EPYC, Intel Xeon).", "r²SCAN relaxation of the stack in the DFT code, 10 runs (408 atoms): 439 to 1,673 s each on 16 vCPUs (AMD EPYC, Intel Xeon)."]}